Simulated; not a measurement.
{"formula": "K2U3TaO12", "space_group": "C2/m", "property": "orbital make-up of the electronic states", "method": {"name": "r²SCAN+U (U = 1 eV on uranium), with Löwdin's projections of the states", "program": "dft", "known_error": "We haven't tested it with a U on an f shell, and without a U another choice of orbitals often changes a share by 10 to 60% of itself, and typically moves a centre by 0.1 eV, or by 0.3 for an early metal's d and 0.7 for a metal's p."}, "notes": ["The DFT code projects the states on free atoms' orbitals, made orthogonal by Löwdin's method, and our own script averages over energy, so counts and shares are approximate.", "A shell's centre is the mean energy of the middle 80% of its filled states, over all its element's atoms, and its marks are the means around their 10% and 90% points. Its count includes its share of the bonds, so a formally empty shell has one too.", "What a shell has below the lowest energy that is counted, as in the 2s bands of N, O and F, is left out, so its count can be short.", "Energies are from the valence-band top, and states are counted down to −12 eV, or −17 for K 3p. A shell may have gaps between its marks, so its centre is a mean and needn't be a level. Weight in a distant band can pull a mark far out, and the centre too.", "The U lowers the filled states of the shell that it acts on and raises the empty ones, so these figures depend on its size.", "In reality the 5f states of U are much changed by spin–orbit coupling and by correlation, which are left out, so their figures are only a rough guide.", "The shares of the highest filled and the lowest empty state are means over any states that are degenerate with them. Those within 0.3 eV can differ, since a flatter band nearby can outweigh that state.", "Most metals' empty p shells aren't projected on, so their neighbours' counts and shares take in part of that weight.", "The d shell of U is wide enough to take in part of the neighbours' states, so its weight in the filled states can be too high.", "These states are calculated without spin–orbit coupling, which would split Ta 5d.", "The remaining notes are on the crystal's structure and ground state.", "The ground state's moments on uranium are the spins alone, without the orbital moments that spin–orbit coupling brings. The real moments on uranium, and their order, may be quite different, or they may vanish.", "In our tests on UO₂, CeO₂ and CeF₃, the gap in r²SCAN+U was about 1 to 3 eV too narrow (against the measured gaps in Chen and Kaltsoyannis, J. Phys. Chem. C 126, 11426, 2022; Lukens et al., Chemical Science, 2023; and Itoh et al., Journal of Luminescence, 2009).", "With spin–orbit coupling a gap in r²SCAN+U is usually too narrow, so it needn't be nearer the real one than the gap without.", "r²SCAN+U can choose the wrong magnetic order, or give one to a crystal that really has none.", "With a U, an order of the f orbitals can distort a crystal far more than it really does."], "caution": "The crystal's structure or ground state is in some doubt; see the notes after the results.", "values": {"filled_shells": {"K 3p": {"electrons_per_atom": 6.0, "centre_eV": -13.18, "lower_mark_eV": -13.2, "upper_mark_eV": -13.1}, "U 6d": {"electrons_per_atom": 1.6, "centre_eV": -4.0, "lower_mark_eV": -5.1, "upper_mark_eV": -2.5}, "U 5f": {"electrons_per_atom": 2.4, "centre_eV": -2.45, "lower_mark_eV": -3.9, "upper_mark_eV": -0.3}, "Ta 5d": {"electrons_per_atom": 2.2, "centre_eV": -4.43, "lower_mark_eV": -5.5, "upper_mark_eV": -2.9}, "O 2p": {"electrons_per_atom": 4.6, "centre_eV": -2.94, "lower_mark_eV": -4.8, "upper_mark_eV": -1.4}}, "shares_within_0.3_eV_of_the_valence_band_top_percent": {"U 5f": 99}, "shares_within_0.3_eV_of_the_conduction_band_bottom_percent": {"U 5f": 99, "O 2p": 1}, "shares_of_the_highest_filled_state_percent": {"U 5f": 99}, "shares_of_the_lowest_empty_state_percent": {"U 5f": 99, "O 2p": 1}}, "structure": {"cell": {"a": 13.187, "b": 7.962, "c": 7.661, "beta": 123.57}, "sites": [["K", "4i", 0.3141, 0, 0.9706], ["U", "2a", 0, 0, 0], ["U", "4f", 0.25, 0.25, 0.5], ["Ta", "2c", 0, 0, 0.5], ["O", "4i", 0.0619, 0, 0.8017], ["O", "4i", 0.3139, 0, 0.5713], ["O", "8j", 0.1229, 0.1744, 0.5618], ["O", "8j", 0.1335, 0.1957, 0.1866]], "relaxed_in": "r²SCAN+U (U = 1 eV on uranium)", "starting_structure": "a calculated one from the Alexandria database"}, "ground_state": {"method": "r²SCAN+U", "program": "dft", "energy_above_hull_meV_per_atom": 73, "magnetic_order": "antiferromagnetic", "kind_of_order_is_decided_in_this_method": false}, "notes_on_the_results": {"notes": ["The highest energy at which K 3p holds most of the states is −13.08 eV, and the next band begins 7.25 eV above that.", "The remaining notes are on the crystal's structure and ground state.", "The crystal's relaxation began in space group R-3m with 18 atoms in the primitive cell, and didn't keep that symmetry.", "The magnetic order is undecided, since the lowest states are too close to rank with confidence. The spins lie 7.7 Å or more apart and hardly couple, so they would be paramagnetic at all but the lowest temperatures.", "The electrons with a U may settle in several states, and this is the lowest that a search found in this cell.", "The ground state's band edges weren't searched for again with spin–orbit coupling, so its gap with that may be too wide."]}, "run_times": {"this_property": ["r²SCAN+U single point with density of states (36 atoms, 4×4×4 k-mesh, 9×9×9 k-mesh for the density of states, spin-polarised): 8.9 min on 16 vCPUs (Intel Xeon)."]}}